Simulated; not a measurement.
{"formula": "K2LiVF6", "space_group": "Fm-3m", "property": "band gap", "method": {"name": "HSE06, without phonons or spin–orbit coupling", "program": "dft", "known_error": "In our tests on 44 magnetic insulators of 3d metals, HSE06 missed the measured gap, mostly an edge of absorption, by 0.7 eV on average, and was usually too wide."}, "notes": ["The least direct gap is taken within one spin.", "Excitations within a partly filled d shell can absorb light far below this gap.", "The remaining notes are on the crystal's structure and ground state.", "r²SCAN+U can choose the wrong magnetic order, or give one to a crystal that really has none."], "caution": "The crystal's structure or ground state is in some doubt; see the notes after the results.", "structure": {"cell": {"a": 7.989}, "sites": [["K", "8c", 0.25, 0.25, 0.25], ["Li", "4a", 0, 0, 0], ["V", "4b", 0.5, 0.5, 0.5], ["F", "24e", 0.2566, 0, 0]], "relaxed_in": "r²SCAN+U (U = 1 eV on V)", "starting_structure": "a calculated one from the Materials Project"}, "values": {"band_gap_eV": 3.54, "gap_type": "indirect", "valence_top_at": "X", "conduction_bottom_at": "Γ", "least_direct_gap_eV": 3.66, "least_direct_gap_at": "X", "sizes_of_the_largest_moments_within_atomic_spheres_μB": {"V": 1.54}}, "ground_state": {"method": "r²SCAN+U", "program": "dft", "energy_above_hull_meV_per_atom": 0, "band_gap_eV": 1.72, "magnetic_order": "ferromagnetic", "kind_of_order_is_decided_in_this_method": false}, "notes_on_the_results": {"notes": ["Both edges belong to the majority spin.", "The remaining notes are on the crystal's structure and ground state.", "The magnetic order is undecided, since the lowest states are too close to rank with confidence.", "The gap depends on the order: in r²SCAN+U and on the same k-points, another state, with opposed spins and no net moment, has a gap that is 0.10 eV wider."]}, "run_times": {"this_property": ["HSE06 single point (10 atoms, 4×4×4 k-mesh, spin-polarised): 18 s on 16 vCPUs (Intel Xeon)."]}}